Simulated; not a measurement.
{"material": "amorphous SiO₂/largely crystalline HfO₂ with an oxide layer of 50% Al and 50% Ce, at 10.9×10¹⁴ cations/cm²", "family": "thinner and thicker dipole layers between amorphous silica and largely crystalline hafnia", "design": {"dopant": "Al", "codopant": "Ce", "share": 50, "cations": 12}, "added_cations_1e14_per_cm2": {"Al": 5.44, "Ce": 5.44}, "method": "Learned potentials made this structure. NEP89 quenched the two films, and PET-MAD relaxed them, and then, with every mass set to 25 u, melted the middle of the stack at 5000 K, held it at 3200 K for 4.5 ps, cooled it to 1400 K in 9 ps and then to 100 K, and relaxed it. r²SCAN at 500 eV (PAW, Γ point, dipole correction) then relaxed it for up to 12 steps, towards 0.12 eV/Å. Atoms tagged 0 stayed where the potentials put them, and those tagged 2 moved as one body. The undoped stacks' and crystalline oxides' values were calculated beforehand in the DFT code, with the same PAW files. A threshold shift is the vacuum step of a blank, which is the same stack with a layer of HfO₂, less this stack's. The blank's layer has as many cations as this one. What HSE06 adds to the blank is taken from a blank with eight. No cell was tested for whether bonds still join the silica to the hafnia.", "check_against_measurements": "At this dose the method failed its check. With La, Al and Y, mean shifts from the blank were 0.37 V off, where predicting no shift gives 0.29, though the three came out in the measured order. From the stack with no layer, which wasn't the check's zero, they were 0.20 V off. The measured values were interpolated or scaled from other doses, and the other elements and quantities are unchecked at this one. Measured with Al alone, in other stacks: +40 mV for each 10¹⁴/cm² (Suarez-Segovia et al., IEEE Electron Device Letters), and +0.12 V for 0.56 nm of its oxide (Zheng et al., IEEE Transactions on Electron Devices, 2022). No measured shift was compared for Ce.", "limits": "There is no silicon channel, gate metal or fixed charge, and the layer was put at the interface by hand. The potentials have no explicit long-range electrostatics. PET-MAD's energies favour large dipoles more than r²SCAN's do, so it probably exaggerates differences between layers. The slab's free faces can set its gap. The melt's height is fixed by an assumed volume for each oxide, which the added thickness mostly repeats.", "note": "This is one small glass. Its step scatters from glass to glass by 0.6 to 1.2 V, depending on the layer, so only the mean of many is a prediction. A state's shares are as the DFT code divides it among the atoms, and another division would give other shares.", "zero_of_the_shifts": "The blank only adds HfO₂ to HfO₂, which should shift nothing, yet its vacuum step lies 0.41 ± 0.05 V from that of the stack with no layer, for an unknown cause. So the zero of these shifts is unsure by about that much, and those from the blank were mostly more negative than the measured ones.", "threshold_shift_of_all_cells_V": {"mean": -0.475, "standard_error": 0.065, "cells": 122, "mean_from_the_stack_with_no_layer": -0.058}, "r2SCAN": {"vacuum_step_hafnia_less_silica_eV": -0.869, "slab_gap_eV": 0.999, "highest_filled_state_shares": {"O": 0.95, "Si": 0.0, "Hf": 0.04, "Al": 0.0, "Ce": 0.0}, "lowest_empty_state_shares": {"O": 0.03, "Si": 0.0, "Hf": 0.0, "Al": 0.0, "Ce": 0.96}, "threshold_shift_V": -0.907, "largest_force_left_eV_per_angstrom": 0.555, "dopants": {"Al": {"effective_coordination_number": 4.35, "oxygen_bond_angstrom": 1.807, "share_of_its_oxygens_on_Si": 0.62, "share_of_its_oxygens_on_Hf": 0.46}, "Ce": {"effective_coordination_number": 4.22, "oxygen_bond_angstrom": 2.169, "share_of_its_oxygens_on_Si": 0.5, "share_of_its_oxygens_on_Hf": 0.43}}, "Si_O_Si_bridges": 36, "oxygens_on_one_Si": 24, "O_O_bonds": 0}, "structure_from_the_learned_potentials": {"cell_angstrom": [10.5, 10.5, 30.0], "elements": "O Si O Si O O O O O O Si O Si O O O O Si O Si O O O Si O O Si O O O O Si Si Si O O Si O Si O O O O O O O Si Si Si O Si O Si Si O Si O O O O Si O Si Si O O O O O O Si O O Hf O O O O O O O Hf O O Hf O O Hf Hf Hf Hf O O O O O Hf O O O O O Hf O Hf Hf Hf O Hf O Hf Hf O O O Hf O Hf Hf O O O O Hf O O O O O O Hf O O Hf O O Hf O O Hf Hf O O O O O O Al Ce Ce Ce Ce O O O O O Al O Al O O O Ce O O O O O O O Al O Ce Al O Al", "tags": "100011000101101101011011100110011111000111001110001001111000010000000100112112122211122211122211212112212121122112112112212212222112221121122211111111111111111111111111111111111", "positions_angstrom": [[1.18, 3.059, 10.51], [8.499, 0.38, 6.521], [6.005, 5.307, 8.113], [9.253, 5.872, 7.056], [8.926, 10.446, 11.282], [7.038, 4.009, 9.937], [2.183, 1.842, 8.302], [8.112, 10.235, 7.964], [0.698, 2.908, 6.382], [6.388, 9.022, 9.566], [9.8, 2.844, 7.229], [0.442, 4.429, 12.659], [0.97, 1.836, 9.433], [5.594, 0.103, 7.495], [2.82, 3.957, 12.154], [0.699, 9.353, 12.413], [1.512, 9.627, 7.97], [6.471, 7.936, 10.787], [10.091, 1.973, 8.565], [9.39, 7.049, 9.893], [4.455, 3.7, 9.999], [7.318, 10.379, 5.509], [6.922, 1.027, 9.837], [4.184, 3.277, 11.558], [6.773, 8.468, 12.289], [7.854, 5.862, 6.224], [1.434, 7.113, 6.207], [3.101, 7.875, 12.448], [2.912, 8.461, 9.894], [1.994, 0.681, 5.941], [9.397, 4.352, 7.595], [3.982, 8.834, 15.218], [10.418, 9.802, 11.1], [9.506, 0.842, 14.733], [7.924, 0.434, 17.523], [5.055, 7.112, 10.774], [5.011, 2.874, 6.306], [5.503, 6.865, 6.006], [4.252, 7.87, 6.014], [7.826, 6.942, 10.511], [2.522, 6.039, 10.606], [0.839, 0.537, 10.431], [9.069, 6.907, 8.32], [4.816, 9.271, 5.298], [10.178, 5.714, 10.456], [5.583, 3.655, 12.338], [6.473, 2.691, 13.364], [2.5, 8.381, 8.362], [2.096, 2.129, 6.697], [8.59, 2.023, 6.499], [3.415, 7.323, 10.984], [5.71, 4.23, 5.725], [5.738, 3.947, 8.99], [10.349, 5.592, 13.756], [7.564, 3.77, 13.866], [7.951, 1.242, 11.113], [10.371, 1.27, 16.103], [1.685, 7.072, 7.826], [0.053, 6.23, 6.088], [9.991, 10.393, 6.215], [1.025, 9.971, 6.44], [3.838, 1.705, 11.964], [6.66, 10.376, 8.677], [6.28, 5.552, 6.512], [3.852, 8.416, 7.481], [5.303, 1.534, 5.424], [3.381, 3.003, 6.272], [5.571, 2.79, 7.851], [1.128, 8.597, 5.612], [10.133, 8.453, 10.194], [5.718, 0.02, 5.872], [2.946, 6.941, 5.521], [4.222, 9.344, 16.808], [9.917, 6.668, 20.464], [6.285, 9.351, 22.882], [6.979, 5.838, 18.753], [1.057, 0.255, 21.037], [6.282, 4.104, 22.883], [4.651, 7.993, 20.778], [8.035, 3.778, 24.694], [8.035, 9.03, 24.695], [4.533, 5.219, 23.177], [2.72, 0.281, 19.036], [2.836, 8.188, 19.022], [1.03, 9.343, 19.412], [9.783, 9.353, 22.879], [1.041, 1.336, 24.642], [8.033, 10.467, 23.169], [2.654, 1.67, 20.559], [4.449, 9.472, 19.403], [7.788, 9.744, 19.212], [9.787, 1.378, 22.688], [4.535, 1.336, 24.641], [2.781, 4.106, 22.884], [8.129, 3.596, 16.934], [8.978, 6.196, 13.039], [4.535, 10.466, 23.17], [4.439, 0.207, 21.041], [1.032, 3.776, 24.702], [1.065, 7.982, 20.958], [4.134, 1.47, 16.712], [6.284, 6.629, 22.692], [2.783, 7.882, 24.274], [8.019, 2.771, 20.719], [2.783, 2.629, 24.269], [4.299, 4.243, 19.165], [9.784, 2.632, 24.27], [2.372, 8.89, 14.927], [1.374, 2.401, 12.714], [1.029, 9.029, 24.696], [1.034, 5.217, 23.176], [9.722, 1.526, 20.512], [8.061, 5.497, 21.005], [2.786, 1.382, 22.682], [7.455, 6.149, 15.524], [2.822, 6.877, 20.628], [4.53, 3.776, 24.698], [6.508, 6.871, 20.447], [8.125, 4.085, 19.104], [9.787, 4.101, 22.883], [8.027, 1.339, 24.639], [9.44, 2.386, 18.674], [1.04, 6.589, 24.646], [1.032, 10.469, 23.169], [1.113, 5.434, 21.124], [2.788, 6.632, 22.689], [2.782, 9.357, 22.887], [9.783, 6.628, 22.692], [8.036, 6.588, 24.647], [5.956, 0.401, 19.025], [6.149, 1.798, 20.563], [6.282, 1.379, 22.683], [4.535, 9.026, 24.695], [6.285, 7.88, 24.274], [7.827, 0.264, 20.946], [2.438, 5.582, 19.108], [9.784, 7.884, 24.271], [0.84, 2.769, 20.667], [4.596, 5.472, 20.785], [6.282, 2.631, 24.267], [8.036, 5.218, 23.174], [4.534, 6.586, 24.651], [4.608, 10.086, 14.347], [1.617, 5.32, 16.486], [9.889, 4.776, 15.042], [2.443, 1.582, 14.174], [2.575, 3.134, 19.012], [8.907, 1.898, 17.026], [1.744, 6.967, 17.151], [7.884, 8.142, 14.111], [5.916, 6.866, 16.88], [8.275, 4.564, 11.514], [8.238, 8.008, 20.35], [0.836, 6.834, 13.963], [4.581, 5.461, 17.549], [6.195, 8.364, 18.811], [4.591, 7.36, 15.154], [8.21, 4.519, 15.412], [6.841, 8.913, 15.778], [1.373, 4.852, 11.082], [1.232, 9.5, 17.316], [8.078, 1.487, 15.245], [0.07, 7.573, 18.707], [2.25, 0.614, 16.647], [5.42, 2.046, 14.397], [9.275, 9.76, 14.43], [6.133, 3.266, 19.051], [10.026, 4.953, 19.241], [4.378, 2.759, 20.789], [10.257, 1.617, 13.492], [9.752, 10.305, 19.311], [1.183, 4.277, 19.678], [8.883, 2.578, 11.101], [6.043, 0.525, 16.314], [4.072, 1.127, 13.653], [7.041, 1.45, 12.462], [1.685, 8.258, 13.377]]}, "structure_after_r2SCAN": {"cell_angstrom": [10.5, 10.5, 30.0], "elements": "O Si O Si O O O O O O Si O Si O O O O Si O Si O O O Si O O Si O O O O Si Si Si O O Si O Si O O O O O O O Si Si Si O Si O Si Si O Si O O O O Si O Si Si O O O O O O Si O O Hf O O O O O O O Hf O O Hf O O Hf Hf Hf Hf O O O O O Hf O O O O O Hf O Hf Hf Hf O Hf O Hf Hf O O O Hf O Hf Hf O O O O Hf O O O O O O Hf O O Hf O O Hf O O Hf Hf O O O O O O Al Ce Ce Ce Ce O O O O O Al O Al O O O Ce O O O O O O O Al O Ce Al O Al", "tags": "100011000101101101011011100110011111000111001110001001111000010000000100112112122211122211122211212112212121122112112112212212222112221121122211111111111111111111111111111111111", "positions_angstrom": [[1.153, 3.127, 10.456], [8.499, 0.38, 6.521], [6.005, 5.307, 8.113], [9.253, 5.872, 7.056], [8.891, 10.467, 11.15], [7.04, 4.007, 9.917], [2.183, 1.842, 8.302], [8.112, 10.235, 7.964], [0.698, 2.908, 6.382], [6.379, 9.034, 9.562], [9.8, 2.844, 7.229], [0.392, 4.468, 12.637], [0.973, 1.871, 9.419], [5.594, 0.103, 7.495], [2.817, 3.976, 12.113], [0.631, 9.319, 12.317], [1.512, 9.627, 7.97], [6.456, 7.95, 10.775], [10.091, 1.973, 8.565], [9.386, 7.094, 9.879], [4.444, 3.768, 9.974], [7.318, 10.379, 5.509], [6.883, 1.074, 9.774], [4.197, 3.316, 11.522], [6.699, 8.49, 12.273], [7.854, 5.862, 6.224], [1.434, 7.113, 6.207], [3.081, 7.86, 12.406], [2.925, 8.478, 9.886], [1.994, 0.681, 5.941], [9.397, 4.352, 7.595], [3.83, 8.976, 15.077], [10.385, 9.834, 11.024], [9.356, 0.767, 14.405], [7.548, 0.468, 17.28], [5.058, 7.093, 10.739], [5.011, 2.874, 6.306], [5.503, 6.865, 6.006], [4.252, 7.87, 6.014], [7.83, 6.988, 10.508], [2.518, 6.051, 10.561], [0.849, 0.606, 10.464], [9.069, 6.907, 8.32], [4.816, 9.271, 5.298], [10.177, 5.769, 10.461], [5.616, 3.663, 12.288], [6.502, 2.645, 13.305], [2.5, 8.381, 8.362], [2.096, 2.129, 6.697], [8.59, 2.023, 6.499], [3.425, 7.323, 10.947], [5.71, 4.23, 5.725], [5.738, 3.947, 8.99], [10.307, 5.672, 13.665], [7.67, 3.724, 13.678], [7.917, 1.261, 11.032], [10.184, 1.247, 15.775], [1.685, 7.072, 7.826], [0.053, 6.23, 6.088], [9.991, 10.393, 6.215], [1.025, 9.971, 6.44], [3.862, 1.732, 11.852], [6.66, 10.376, 8.677], [6.28, 5.552, 6.512], [3.852, 8.416, 7.481], [5.303, 1.534, 5.424], [3.381, 3.003, 6.272], [5.571, 2.79, 7.851], [1.128, 8.597, 5.612], [10.13, 8.506, 10.087], [5.718, 0.02, 5.872], [2.946, 6.941, 5.521], [3.927, 9.551, 16.621], [9.489, 6.221, 19.855], [5.809, 8.761, 22.292], [6.468, 5.261, 18.233], [0.558, -0.349, 20.429], [5.806, 3.514, 22.293], [4.097, 7.417, 20.275], [7.559, 3.188, 24.104], [7.559, 8.44, 24.105], [4.057, 4.629, 22.586], [2.288, -0.286, 18.584], [2.426, 7.554, 18.305], [0.597, 8.771, 18.701], [9.308, 8.762, 22.288], [0.565, 0.746, 24.051], [7.557, 9.877, 22.578], [2.144, 1.101, 20.056], [3.954, 8.918, 18.858], [7.352, 9.174, 18.549], [9.311, 0.788, 22.097], [4.059, 0.746, 24.051], [2.305, 3.515, 22.294], [7.921, 3.405, 16.573], [8.947, 6.253, 12.982], [4.059, 9.876, 22.579], [4.012, -0.346, 20.491], [0.556, 3.186, 24.112], [0.654, 7.41, 20.292], [3.8, 1.836, 16.773], [5.808, 6.038, 22.102], [2.307, 7.292, 23.683], [7.548, 2.178, 20.193], [2.307, 2.039, 23.678], [3.763, 3.477, 18.35], [9.308, 2.042, 23.679], [2.294, 9.195, 14.639], [1.354, 2.39, 12.614], [0.554, 8.439, 24.106], [0.558, 4.627, 22.586], [9.276, 0.904, 19.973], [7.571, 4.926, 20.434], [2.31, 0.792, 22.091], [7.204, 5.966, 15.227], [2.374, 6.228, 19.974], [4.054, 3.186, 24.107], [5.956, 6.3, 19.92], [7.676, 3.625, 18.737], [9.311, 3.511, 22.292], [7.551, 0.749, 24.049], [9.278, 2.069, 18.288], [0.564, 5.999, 24.055], [0.557, 9.878, 22.578], [0.666, 4.868, 20.53], [2.312, 6.042, 22.099], [2.306, 8.767, 22.296], [9.308, 6.038, 22.102], [7.56, 5.998, 24.057], [5.541, -0.198, 18.529], [5.715, 1.201, 20.024], [5.806, 0.789, 22.093], [4.059, 8.436, 24.105], [5.809, 7.29, 23.683], [7.387, -0.341, 20.336], [1.902, 4.847, 18.462], [9.308, 7.294, 23.681], [0.382, 2.204, 20.322], [4.136, 4.852, 19.983], [5.806, 2.041, 23.676], [7.56, 4.628, 22.584], [4.058, 5.996, 24.061], [4.668, 10.166, 14.285], [1.746, 4.398, 15.534], [9.808, 5.034, 15.061], [2.411, 1.538, 14.016], [1.888, 2.434, 18.385], [8.681, 1.732, 16.646], [1.303, 5.853, 16.525], [7.641, 8.154, 14.205], [5.51, 6.38, 16.513], [8.294, 4.592, 11.445], [7.763, 7.436, 19.717], [0.878, 6.833, 13.946], [4.102, 4.919, 16.951], [5.659, 7.77, 18.361], [4.323, 7.471, 14.986], [8.15, 4.512, 15.234], [6.834, 8.598, 16.044], [1.383, 4.876, 11.064], [0.74, 9.499, 16.768], [7.915, 1.381, 14.881], [-0.368, 7.062, 18.02], [1.855, 0.587, 16.416], [5.342, 2.143, 14.314], [9.164, 9.673, 14.206], [5.761, 2.579, 18.348], [9.564, 4.525, 18.678], [3.902, 2.178, 20.046], [10.195, 1.543, 13.229], [9.291, 9.712, 18.706], [0.586, 3.614, 19.181], [8.847, 2.597, 11.042], [5.62, 0.874, 16.431], [4.067, 1.147, 13.518], [6.98, 1.409, 12.359], [1.647, 8.296, 13.275]]}, "run_times": ["melt and quench of 2 cells with the learned potential PET-MAD, 64 runs (177 atoms): 2,208 to 4,843 s each on 4 vCPUs (AMD EPYC, Intel Xeon).", "r²SCAN relaxation, 127 runs (177 atoms): 506 to 12,526 s each on 16 vCPUs (AMD EPYC, Intel Xeon).", "HSE06 single point, 4 runs (177 atoms): 598 to 713 s each on 16 vCPUs (AMD EPYC).", "r²SCAN relaxation, with no result as it passed its time limit: 21,604 s on 16 vCPUs (AMD EPYC)."]}